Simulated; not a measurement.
{"formula": "Eu3GdV4O16", "space_group": "C222", "property": "magnetic ground state among collinear orders", "method": {"name": "r²SCAN", "program": "dft", "known_error": "On compounds whose moments are Eu's in our tests, it told rightly whether a magnet has a net moment or is an antiferromagnet in 40 of 65, gave a net moment to 25 of the 51 antiferromagnets, and gave moments to all 6 that have no magnetic order. Its competing phases and elements may have used any of our builds. Put on one zero, their energies agreed within 0.13 meV per atom in nine of ten, but about one magnetic run in fifty ended in another state."}, "notes": ["The moments are spins alone, and a site's is that within a sphere whose radius is about 0.4 of its atom's shortest bond.", "A label such as Eu1 counts that element's sites, in the structure's order.", "r²SCAN puts Eu's filled 4f levels too high, which narrows the gap of a compound of divalent Eu or closes it, and its volume can be 5% too small. It also binds trivalent Eu too weakly, by about 0.6 eV for each Eu atom beyond its usual error, in our test against measurement.", "Beside the open 4f shell of trivalent Ce, Eu or Yb, the gap in r²SCAN usually opens at the 4f levels, and was 4 to 8 times too narrow in our tests on five oxides."], "caution": "Some of these results are doubtful; see the notes after them.", "structure": {"cell": {"a": 6.355, "b": 10.274, "c": 10.2}, "sites": [["Eu", "2a", 0, 0, 0], ["Eu", "4k", 0.25, 0.25, 0.2505], ["Gd", "2c", 0.5, 0, 0.5], ["V", "2b", 0, 0.5, 0], ["V", "2d", 0, 0, 0.5], ["V", "4k", 0.25, 0.25, 0.7495], ["O", "8l", 0.0799, 0.3408, 0.6576], ["O", "8l", 0.078, 0.1605, 0.8413], ["O", "8l", 0.1715, 0.4102, 0.0919], ["O", "8l", 0.1722, 0.0902, 0.4089]], "relaxed_in": "r²SCAN", "starting_structure": "a guess, made by putting other elements into another crystal's structure, and relaxing or resizing it with learned potentials"}, "values": {"magnetic_order": "ferrimagnetic", "kind_of_order_is_decided_in_this_method": false, "net_moment_μB_per_formula_unit": 11.0, "magnetisation_T": 0.38, "site_moments_μB": {"Eu1": 5.94, "Eu2": 5.93, "Gd": -6.88}, "list_of_orders": [{"order": "the ground state's order (spins opposed in all of the Eu2–Gd pairs at 3.95 Å, none of the Eu1–Eu2 pairs at 3.96 Å and all of the Eu1–Gd pairs at 6.01 Å)", "energy_meV_per_magnetic_atom": -0.6}, {"order": "spins opposed in all of the Eu2–Gd pairs at 3.95 Å, all of the Eu1–Eu2 pairs at 3.96 Å and none of the Eu1–Gd pairs at 6.01 Å", "energy_meV_per_magnetic_atom": -0.5}, {"order": "spins opposed in half of the Eu2–Gd pairs at 3.95 Å, half of the Eu1–Eu2 pairs at 3.96 Å and none of the Eu1–Gd pairs at 6.01 Å", "energy_meV_per_magnetic_atom": -0.2}, {"order": "parallel spins", "energy_meV_per_magnetic_atom": 0}]}, "ground_state": {"method": "r²SCAN", "program": "dft", "energy_above_hull_meV_per_atom": 0}, "notes_on_the_results": {"notes": ["By their coarse meshes of k-points, the list's energies can be several meV off.", "The lowest orders that were compared lie within 1 meV per magnetic atom of each other, so in this method the crystal would order only below about 10 K, if at all, unless other pairs of spins couple more strongly.", "Its Eu has a moment of about 6 μB, which marks it as trivalent, or nearly so. The real trivalent ion has no moment in its ground state, since its orbital moment, which is left out here, cancels its spin. r²SCAN also puts its one empty majority-spin 4f level at or just above the Fermi level, which closes any real gap or makes it far too narrow.", "The magnetic order is undecided, since the lowest states are too close to rank with confidence. One of them has a net moment of 1.0 μB per formula unit, and the values are for another. Spins are opposed in all of the Eu2–Gd pairs at 3.95 Å and in none of the Eu1–Eu2 pairs at 3.96 Å.", "This is the lowest state found from 13 collinear starts. The list's distances and energies, per Eu or Gd atom, are from rougher runs with fewer k-points, on the structure relaxed from parallel spins. With the full k-points, and relaxed only where that promised a gain, this state lies 0.6 meV per Eu or Gd atom below parallel spins. Relaxing this order promised next to no gain, so its structure is the one to which the parallel start relaxed. In the rougher runs, an opposed order at 0.0 meV per Eu or Gd atom has a gap in r²SCAN that is 0.10 eV wider than parallel spins'. The list leaves out further states, from −0.2 up."]}}